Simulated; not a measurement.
{"formula": "PbTiO3", "space_group": "P4mm", "property": "point defect", "of": {"defect": "Co on Ti's site"}, "method": {"name": "r²SCAN supercell at one k-point, searched from several starting structures in PBEsol, corrected for its size, and set against HSE06's band edges, with the energies of the states that are stable or nearly so from a larger supercell of 125 atoms", "program": "VASP 6.6.1, with our DFT code for the band edges and the permittivity, and pydefect 0.10.1 for the correction", "known_error": "Twenty-nine levels of Ti to Cu, nearly all in tetrahedral semiconductors, were 0.2 eV from measured ones on average, but both in gaps of over 3.5 eV were 0.8 too high; formation energies were 0.5 eV off for Schottky and Frenkel pairs, nearly all in halides, and a like calculation of neutral oxygen vacancies was 0.8 eV off; those tests had no larger supercell."}, "notes": ["Charges from +3 to −3 were calculated, in a supercell of 60 atoms whose images lie 9.7 Å apart. There, at one mean-value k-point, away from Γ, VASP relaxed 38 defect structures with PBEsol, and then, with r²SCAN, the best at each charge that the defect held. A relaxation stops, often at its first step in the second functional, once it is predicted to gain under 4 meV more in the first or 8 meV in the second, and that gain is counted. One that runs out of steps may have up to 50 meV left. The size correction (after Kumagai and Oba) uses a static permittivity of 17 to 52 by axis.", "Where Co has a partly filled d or f shell, its levels are less sure, since r²SCAN misplaces such a shell.", "The remaining notes are on the crystal's structure and ground state.", "The gap in r²SCAN is typically 20 to 30% too narrow, by our tests."], "caution": "Some of these results are doubtful; see the notes after them.", "values": {"host_band_gap_eV": 3.06, "stable_charges": [1, 0, -1, -2], "transition_levels": [{"charges": "+1/0", "above_valence_band_eV": 0.01, "below_conduction_band_eV": 3.05}, {"charges": "0/-1", "above_valence_band_eV": 0.35, "below_conduction_band_eV": 2.71}, {"charges": "-1/-2", "above_valence_band_eV": 1.64, "below_conduction_band_eV": 1.42}], "formation_energy_with_fermi_level_at_valence_band_top_eV": {"+2": 1.82, "+1": 1.33, "0": 1.34, "-1": 1.69, "-2": 3.33}, "formation_energy_with_fermi_level_in_mid_gap_eV": 0.16, "growth_for_these_energies": {"favours_the_defect": "most", "chemical_potentials_from_elements_at_0_K_eV": {"Co": -1.72, "Ti": -8.03}, "in_equilibrium_with": ["O₂ gas at 1000 K and 1 bar", "solid PbO from the Materials Project", "solid Co₃O₄ from the Materials Project"]}, "unpaired_electrons": {"+1": 2, "0": 5, "-1": 4, "-2": 3}, "capture_of_a_carrier": {"charge_before": -2, "captures": "hole", "zero_phonon_line_eV": 1.64, "relaxation_energy_eV": 0.86, "mean_phonon_energy_meV": 59, "huang_rhys_factor": 14.6, "classical_barrier_to_nonradiative_capture_eV": 0.18, "emission_peak_if_radiative_eV": 0.78, "emission_width_at_300_K_eV": 0.59}}, "structure": {"cell": {"a": 3.842, "c": 4.486}, "sites": [["Pb", "1a", 0, 0, 0], ["Ti", "1b", 0.5, 0.5, 0.4515], ["O", "1b", 0.5, 0.5, 0.8397], ["O", "2c", 0.5, 0, 0.3486]], "relaxed_in": "r²SCAN", "starting_structure": "a measured one from the Crystallography Open Database"}, "ground_state": {"method": "r²SCAN", "program": "our DFT code", "energy_above_hull_meV_per_atom": 0, "magnetic_order": "none"}, "notes_on_the_results": {"notes": ["Aligned by the mean electrostatic potential, HSE06's valence-band top lies 0.37 eV below r²SCAN's, and its conduction-band bottom 0.55 eV above r²SCAN's, whose gap is 2.14 eV with the supercell's settings. These values leave out spin–orbit coupling, which narrows the ground state's gap by 0.02 eV. Unless it is said below, a deep level stays put while those edges move, so its depth changes by that edge's shift.", "With r²SCAN, VASP also relaxed the states that are stable or nearly so in a larger supercell, of 125 atoms whose images lie 12.4 Å apart, and corrected them likewise. That changed their energies by −0.04 eV at +1, −0.01 eV at 0, −0.01 eV at −1 and +0.04 eV at −2. The results include those changes, while the structures, the relaxation that follows a capture and any other state's energy are the first cell's. Counting from the valence-band top, the first cell alone gave (0/−1) at 0.35 eV; (−1/−2) at 1.60 eV.", "At a charge of −1, with four unpaired electrons and 76% of the atoms' spin on one Co, it has 5 O at 1.74 to 2.03 Å, where Ti had 5 O at 1.74 to 1.98 Å. At a charge of −2, with three unpaired electrons and 89% of the atoms' spin on one Co, it has 5 O at 1.95 to 2.07 Å, where Ti had 5 O at 1.74 to 1.98 Å. At a charge of 0, with five unpaired electrons and 65% of the atoms' spin on one Co, it has 5 O at 1.74 to 1.98 Å, where Ti had 5 O at 1.74 to 1.98 Å. At a charge of +1, with two unpaired electrons and 63% of the atoms' spin on one Co, it has 5 O at 1.65 to 1.88 Å, where Ti had 5 O at 1.74 to 1.98 Å.", "At a charge of −2 the defect can capture a hole from the valence-band top, which frees 1.64 eV. The atoms then move, by 3.5 amu^½ Å in mass-weighted distance, and give 0.86 eV to phonons, so the emission peaks at 0.78 eV. Of that relaxation, 0.23 eV is the correction for the cell's size, mostly for the ions' polarisation beyond it. The motion and its forces are only those within the cell. By the forces that set off that motion, the phonons' mean energy is 59 meV, and so the Huang–Rhys factor is 15. That makes the band 0.53 eV wide at half its height in the cold, and 0.59 eV at 300 K. The two states' parabolas cross 0.18 eV up, which is the classical barrier to capture without light. Any error in HSE06's gap passes into these energies. Stiff modes rule the phonons' mean energy, so the Huang–Rhys factor is a lower bound. This isn't the light of a transition within Co's own d or f shells, which wasn't calculated. In our tests in GaN, this method's emission peaks were 0.15 to 0.9 eV too low.", "With the Fermi level at the valence-band top, the formation energy is 2.91 eV at a charge of +3. By these runs that charge is never stable, and in a larger cell the defect may not keep it.", "O₂ is taken as no richer than at 1000 K and 1 bar, and all else is at 0 K. With the Fermi level less than 1.40 eV below the conduction-band bottom its energy is below zero, so it would form until it had pushed the Fermi level back.", "At a charge of +2, where it isn't stable, the last carriers may be the band's own, which only so small a cell holds near the defect. The level (+1/0) lies inside r²SCAN's own valence band, and would leave the gap if it moved with that edge to HSE06's. The level (+1/0) lies so near the valence-band top that the charge +1 may not be stable. Only the nearest neighbours are listed, so longer bonds may be left out. In such a compound of Pb and Ti, HSE06's gap may be too wide as well as too narrow, and the levels' depths err with it. The edges' error also passes into the formation energies of charged states, and of those with a shallow or localised carrier.", "The remaining notes are on the crystal's structure and ground state.", "Its cell's c ends 8% longer than in the measured structure from which it began, which is beyond the usual error."]}, "run_times": {"this_property": ["Our DFT code, r²SCAN single point, 2 runs (5 atoms): 3 s (150 k-points) and 5 s (588 k-points) on 4 vCPUs (AMD EPYC).", "Our DFT code, HSE06 single point with band energies (5 atoms, 180 k-points, bands at 2 k-points): 19 s on 16 vCPUs (AMD EPYC).", "Our DFT code, r²SCAN single point with band energies (5 atoms, 256 k-points, bands at 4 k-points): 7 s on 4 vCPUs (Intel Xeon).", "Our DFT code, r²SCAN DFPT Γ-point phonons, permittivity and Born charges with their ground state (5 atoms, 150 k-points, further k-points of its own for the field's response): 19 s on 4 vCPUs (Intel Xeon 6975P-C).", "pydefect, finite-size charge corrections, 46 runs: 2 to 3 s each on 4 vCPUs, summing to 1.7 min.", "Its runs, timed or not, include those on the perfect crystal, and any on an element, but not those behind its hull of competing phases."]}}